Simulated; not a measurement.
{"material": "amorphous ZrO₂ on SiGe", "family": "amorphous insulators on silicon, germanium and other cubic channels", "design": {"channel": "SiGe", "host": "Zr", "guest": null, "share": 0.4, "nitrogen": 0}, "what": "one periodic stack of amorphous ZrO₂ and SiGe(001), with two interfaces", "formula": "Zr38Ge44O92Si44", "method": "A stack is periodic, with two abrupt interfaces on SiGe(001), and has no native oxide, interlayer, hydrogen or fixed charge. The insulator has just enough extra anions to take the electrons of the faces' cut bonds. The channel is an unstrained, ordered cell of eight atoms, and not a random alloy. The insulator was melted and quenched between the faces by the learned potential PET-MAD, with every mass set to 25 u, under restraints that keep the channel whole, its back bonds free of anions, the anions apart and the film unpolarised. Then r²SCAN relaxed it for up to about eight steps at one k-point, with the channel's inner planes held, and lined up the two sides by the potentials at their atoms. The insulator's edges are medians over 6 cells of the glass alone, which PET-MAD quenched and r²SCAN relaxed. They are from PBE0 with 1/ε∞ of exact exchange, in one snapshot of PET-MAD's zero-point and 300 K vibrations. The channel's edges are HSE06's at r²SCAN's lattice, with the valence edge raised as spin–orbit coupling raises r²SCAN's. The code is our DFT code, but for the channel's lattice and spin–orbit shift and the glass's ε∞, which are VASP's.", "check_against_measurements": {"summary": "This method failed its check, against internal photoemission from one group on 12 channels and photoemission from seven groups on silicon. Between channels, a change in the insulator's conduction edge over the channel's valence edge was 0.68 eV off (root mean square), where 0.5 was allowed and predicting no change gives 0.70. A change of insulator was 0.69 eV off for electrons, against 0.64, and 0.87 for holes, against 0.92. Without silica, both were about twice as far off as predicting no change. Against internal photoemission, the conduction edges of insulators other than silica lay 0.5 eV too low on silicon, on average, and 0.5 eV too high on germanium. Barriers for holes were 0.7 eV too high on average, and Al₂O₃'s and HfO₂'s on silicon 0.9 to 2.3 eV too high. Nine of the alloy channels weren't compared, SiGe among them. The channel's gap, which the barrier for electrons subtracts, is unchecked, as are the density, the permittivity and the bonds.", "properties": {}}, "caveats": ["The potential feels no long-range field, and it sets where the ions near the interface end up, and so the interface's dipole. Melting eight pairs again in r²SCAN moved their mean barriers by up to 0.7 eV, and the standard errors leave that out.", "A stack has a gap if r²SCAN gives it over 0.3 eV at its one k-point. The others are averaged in, and the mean is unsound if they are the majority.", "By our own rule, a cell is partly crystallised if its cations' strongest Bragg peak is over half a perfect crystal's. Glassy ones have 0.15 to 0.4 of it, and some lie between.", "The hybrid's gaps of these glasses can miss those of real films by about 2 eV either way. Silica's is 9.9 eV against a measured 8.9 (Afanas'ev and Stesmans, 2000)."], "this_stack": {"electron_barrier_ev": 1.511, "hole_barrier_ev": 3.056, "r2scan_gap_at_one_k_point_ev": 1.091}, "mean_of_all_stacks": {"electron_barrier_ev": 1.451, "hole_barrier_ev": 3.116, "percent_with_a_gap": 100.0}, "partly_crystallised": false, "strongest_bragg_peak_of_the_cations": 0.247, "mean_atom_of_the_channel_faces": {"bonds_to_insulator_anions": 2.062, "bonds_to_insulator_cations": 0.0, "bonds_along_the_face": 0.0, "share_with_under_four_bonds": 0.0}, "largest_force_left_ev_angstrom": 0.056, "quench_ps": 13.8, "structure_from_learned_potential": {"lattice_angstrom": [[11.106, 0.0, 0.0], [0.0, 11.106, 0.0], [0.0, 0.0, 30.342]], "sites_fractional": [["Si", 0.0175, 0.0289, 0.4639], ["Ge", 0.2529, 0.2172, 0.4645], ["Si", 0.0367, 0.5184, 0.4668], ["Ge", 0.242, 0.7323, 0.4555], ["Si", 0.5253, 0.0228, 0.4546], ["Ge", 0.7362, 0.2424, 0.4584], ["Si", 0.5173, 0.5281, 0.4554], ["Ge", 0.7189, 0.7499, 0.4625], ["Si", 0.1316, 0.3727, 0.4194], ["Ge", 0.3807, 0.1207, 0.4098], ["Si", 0.117, 0.8807, 0.417], ["Ge", 0.3778, 0.6223, 0.4077], ["Si", 0.6249, 0.3856, 0.4125], ["Ge", 0.8841, 0.129, 0.4136], ["Si", 0.6244, 0.8815, 0.4095], ["Ge", 0.883, 0.6229, 0.4209], ["Si", 0.0077, 0.2554, 0.3688], ["Ge", 0.2444, 0.9968, 0.3672], ["Si", 0.0002, 0.7513, 0.3701], ["Ge", 0.2449, 0.4944, 0.3668], ["Si", 0.5043, 0.2545, 0.367], ["Ge", 0.7538, 0.0058, 0.3662], ["Si", 0.5028, 0.7525, 0.3653], ["Ge", 0.7541, 0.5063, 0.3682], ["Si", 0.1223, 0.125, 0.3203], ["Ge", 0.3778, 0.375, 0.3203], ["Si", 0.1223, 0.625, 0.3203], ["Ge", 0.3778, 0.875, 0.3203], ["Si", 0.6223, 0.125, 0.3203], ["Ge", 0.8778, 0.375, 0.3203], ["Si", 0.6223, 0.625, 0.3203], ["Ge", 0.8778, 0.875, 0.3203], ["Si", 0.0027, 0.0, 0.2745], ["Ge", 0.2472, 0.25, 0.2745], ["Si", 0.0027, 0.5, 0.2745], ["Ge", 0.2472, 0.75, 0.2745], ["Si", 0.5027, 0.0, 0.2745], ["Ge", 0.7472, 0.25, 0.2745], ["Si", 0.5027, 0.5, 0.2745], ["Ge", 0.7472, 0.75, 0.2745], ["Si", 0.1223, 0.375, 0.2288], ["Ge", 0.3778, 0.125, 0.2288], ["Si", 0.1223, 0.875, 0.2288], ["Ge", 0.3778, 0.625, 0.2288], ["Si", 0.6223, 0.375, 0.2288], ["Ge", 0.8778, 0.125, 0.2288], ["Si", 0.6223, 0.875, 0.2288], ["Ge", 0.8778, 0.625, 0.2288], ["Si", 0.0027, 0.25, 0.183], ["Ge", 0.2472, 0.0, 0.183], ["Si", 0.0027, 0.75, 0.183], ["Ge", 0.2472, 0.5, 0.183], ["Si", 0.5027, 0.25, 0.183], ["Ge", 0.7472, 0.0, 0.183], ["Si", 0.5027, 0.75, 0.183], ["Ge", 0.7472, 0.5, 0.183], ["Si", 0.1223, 0.125, 0.1373], ["Ge", 0.3778, 0.375, 0.1373], ["Si", 0.1223, 0.625, 0.1373], ["Ge", 0.3778, 0.875, 0.1373], ["Si", 0.6223, 0.125, 0.1373], ["Ge", 0.8778, 0.375, 0.1373], ["Si", 0.6223, 0.625, 0.1373], ["Ge", 0.8778, 0.875, 0.1373], ["Si", 0.9949, 0.0118, 0.0932], ["Ge", 0.2422, 0.2521, 0.0907], ["Si", 0.0045, 0.4981, 0.088], ["Ge", 0.2475, 0.7467, 0.0909], ["Si", 0.5045, 0.0014, 0.0931], ["Ge", 0.7467, 0.2555, 0.087], ["Si", 0.5007, 0.5026, 0.0888], ["Ge", 0.7519, 0.7456, 0.093], ["Si", 0.1113, 0.3604, 0.0406], ["Ge", 0.3795, 0.1232, 0.0489], ["Si", 0.1078, 0.8748, 0.0535], ["Ge", 0.3805, 0.6329, 0.0409], ["Si", 0.6106, 0.374, 0.0391], ["Ge", 0.9012, 0.1504, 0.0413], ["Si", 0.6307, 0.8786, 0.0509], ["Ge", 0.8765, 0.629, 0.0425], ["Si", 0.0462, 0.195, 0.9721], ["Ge", 0.2371, 0.9944, 0.0104], ["Si", 0.98, 0.7841, 0.0019], ["Ge", 0.2643, 0.4736, 0.0001], ["Si", 0.4656, 0.2535, 0.9954], ["Ge", 0.7715, 0.9987, 0.008], ["Si", 0.525, 0.7619, 0.0004], ["Ge", 0.716, 0.5352, 0.9972], ["O", 0.0246, 0.8993, 0.885], ["O", 0.8403, 0.5227, 0.6626], ["O", 0.2833, 0.6215, 0.6313], ["O", 0.3356, 0.7676, 0.5007], ["O", 0.7665, 0.5523, 0.7847], ["O", 0.6268, 0.7315, 0.7461], ["Zr", 0.7607, 0.1563, 0.6519], ["O", 0.5486, 0.8152, 0.6758], ["O", 0.0499, 0.826, 0.6917], ["O", 0.1788, 0.1196, 0.7653], ["Zr", 0.7099, 0.8936, 0.7123], ["O", 0.6582, 0.6346, 0.6266], ["O", 0.1197, 0.8964, 0.6112], ["O", 0.5879, 0.65, 0.4755], ["O", 0.9549, 0.566, 0.7329], ["O", 0.4531, 0.8416, 0.8789], ["O", 0.8601, 0.8326, 0.5891], ["O", 0.2204, 0.7097, 0.8701], ["O", 0.8573, 0.7877, 0.7534], ["Zr", 0.7798, 0.6233, 0.7206], ["O", 0.7915, 0.2812, 0.5105], ["O", 0.6667, 0.9925, 0.7831], ["O", 0.4622, 0.4504, 0.4946], ["O", 0.6561, 0.4845, 0.7044], ["Zr", 0.1648, 0.8187, 0.9139], ["O", 0.7885, 0.2879, 0.9171], ["O", 0.5142, 0.8487, 0.9566], ["Zr", 0.9569, 0.2494, 0.8814], ["O", 0.61, 0.6566, 0.9773], ["Zr", 0.9903, 0.9743, 0.6482], ["O", 0.5163, 0.297, 0.5742], ["Zr", 0.6074, 0.6297, 0.8032], ["O", 0.4944, 0.4717, 0.6237], ["O", 0.8871, 0.8918, 0.9832], ["Zr", 0.0143, 0.1639, 0.7336], ["O", 0.9605, 0.1156, 0.9384], ["O", 0.9149, 0.0809, 0.777], ["O", 0.4449, 0.2392, 0.7804], ["O", 0.4245, 0.0965, 0.6021], ["O", 0.1653, 0.1175, 0.9821], ["Zr", 0.491, 0.7865, 0.5304], ["O", 0.7943, 0.0857, 0.8692], ["O", 0.8434, 0.3111, 0.8308], ["O", 0.7693, 0.3019, 0.6075], ["O", 0.889, 0.2532, 0.686], ["O", 0.6294, 0.0265, 0.6695], ["Zr", 0.8482, 0.6711, 0.616], ["O", 0.3888, 0.1155, 0.6849], ["Zr", 0.2086, 0.4042, 0.8961], ["Zr", 0.1585, 0.4892, 0.6052], ["Zr", 0.7671, 0.1394, 0.8009], ["O", 0.067, 0.3932, 0.8545], ["O", 0.6351, 0.7897, 0.8359], ["Zr", 0.3555, 0.1048, 0.7515], ["O", 0.2397, 0.684, 0.7376], ["O", 0.5886, 0.3152, 0.8694], ["Zr", 0.5664, 0.3508, 0.7345], ["O", 0.2212, 0.5195, 0.9471], ["Zr", 0.6526, 0.1686, 0.9094], ["O", 0.0371, 0.641, 0.6209], ["Zr", 0.4994, 0.1396, 0.5439], ["Zr", 0.9747, 0.4176, 0.6869], ["Zr", 0.4064, 0.4501, 0.5578], ["Zr", 0.2943, 0.5038, 0.7125], ["O", 0.7236, 0.0433, 0.9537], ["O", 0.9282, 0.9871, 0.5034], ["O", 0.4683, 0.8412, 0.5936], ["Zr", 0.4134, 0.9791, 0.9171], ["O", 0.7956, 0.5254, 0.5756], ["Zr", 0.171, 0.7647, 0.6472], ["O", 0.8734, 0.0692, 0.6063], ["Zr", 0.2587, 0.6261, 0.8114], ["Zr", 0.4331, 0.3524, 0.8348], ["Zr", 0.0306, 0.7535, 0.7547], ["O", 0.0087, 0.3422, 0.7505], ["Zr", 0.4261, 0.2656, 0.6395], ["O", 0.3709, 0.3567, 0.9797], ["O", 0.5437, 0.0522, 0.872], ["O", 0.9839, 0.4599, 0.5109], ["O", 0.0764, 0.3024, 0.9359], ["O", 0.2805, 0.4683, 0.7751], ["O", 0.1265, 0.1175, 0.4792], ["O", 0.7606, 0.5129, 0.9432], ["O", 0.6056, 0.5796, 0.8715], ["O", 0.0553, 0.1358, 0.85], ["O", 0.5297, 0.4643, 0.7886], ["O", 0.128, 0.6299, 0.4753], ["Zr", 0.1658, 0.0112, 0.8281], ["O", 0.3181, 0.2733, 0.8764], ["O", 0.1488, 0.452, 0.6776], ["O", 0.2379, 0.4997, 0.548], ["O", 0.7604, 0.8213, 0.91], ["O", 0.06, 0.7423, 0.9608], ["O", 0.8472, 0.0134, 0.693], ["O", 0.6067, 0.2776, 0.6663], ["O", 0.3476, 0.2196, 0.5115], ["O", 0.3239, 0.8525, 0.6745], ["O", 0.5015, 0.1653, 0.9532], ["O", 0.3311, 0.4989, 0.856], ["Zr", 0.7383, 0.4461, 0.8837], ["O", 0.1146, 0.8716, 0.7927], ["Zr", 0.8025, 0.9656, 0.5518], ["O", 0.6119, 0.1349, 0.4745], ["Zr", 0.4824, 0.668, 0.6305], ["O", 0.7973, 0.7654, 0.6741], ["O", 0.0736, 0.6166, 0.8026], ["O", 0.6541, 0.0562, 0.5641], ["O", 0.4745, 0.9717, 0.5018], ["O", 0.6932, 0.242, 0.7555], ["Zr", 0.8723, 0.9601, 0.9115], ["Zr", 0.8789, 0.3777, 0.5586], ["Zr", 0.4593, 0.9662, 0.6495], ["O", 0.4242, 0.7228, 0.7957], ["O", 0.294, 0.355, 0.611], ["O", 0.6906, 0.8278, 0.5153], ["O", 0.4405, 0.6096, 0.6968], ["O", 0.2855, 0.9021, 0.9646], ["O", 0.4731, 0.6258, 0.5614], ["O", 0.8733, 0.5338, 0.86], ["Zr", 0.6736, 0.4446, 0.6347], ["O", 0.4604, 0.944, 0.747], ["O", 0.0057, 0.3871, 0.609], ["Zr", 0.518, 0.9245, 0.8166], ["O", 0.0834, 0.0962, 0.678], ["Zr", 0.6069, 0.7462, 0.9018], ["Zr", 0.9479, 0.4766, 0.8041], ["Zr", 0.4187, 0.7684, 0.728], ["O", 0.2515, 0.9772, 0.8884], ["O", 0.3996, 0.3542, 0.7011], ["O", 0.3492, 0.0156, 0.8125]]}, "structure_after_r2scan": {"lattice_angstrom": [[11.106, 0.0, 0.0], [0.0, 11.106, 0.0], [0.0, 0.0, 30.342]], "sites_fractional": [["Si", 0.0159, 0.0248, 0.4628], ["Ge", 0.2498, 0.2136, 0.4644], ["Si", 0.035, 0.5136, 0.4664], ["Ge", 0.2372, 0.7278, 0.4549], ["Si", 0.5241, 0.0142, 0.4526], ["Ge", 0.7319, 0.2356, 0.4563], ["Si", 0.5161, 0.5195, 0.453], ["Ge", 0.7181, 0.74, 0.4606], ["Si", 0.1313, 0.3693, 0.4197], ["Ge", 0.3782, 0.1179, 0.41], ["Si", 0.1169, 0.8776, 0.4171], ["Ge", 0.3744, 0.6196, 0.4077], ["Si", 0.6253, 0.3801, 0.411], ["Ge", 0.8823, 0.1263, 0.4129], ["Si", 0.6253, 0.874, 0.4087], ["Ge", 0.8827, 0.6178, 0.4207], ["Si", 0.0065, 0.2545, 0.3683], ["Ge", 0.2428, 0.9946, 0.3667], ["Si", 0.9989, 0.7499, 0.3698], ["Ge", 0.2425, 0.4913, 0.3662], ["Si", 0.5015, 0.2514, 0.3664], ["Ge", 0.7524, 0.0025, 0.3656], ["Si", 0.5, 0.7495, 0.3647], ["Ge", 0.7531, 0.5039, 0.3673], ["Si", 0.1223, 0.125, 0.3203], ["Ge", 0.3778, 0.375, 0.3203], ["Si", 0.1223, 0.625, 0.3203], ["Ge", 0.3778, 0.875, 0.3203], ["Si", 0.6223, 0.125, 0.3203], ["Ge", 0.8778, 0.375, 0.3203], ["Si", 0.6223, 0.625, 0.3203], ["Ge", 0.8778, 0.875, 0.3203], ["Si", 0.0027, 0.0, 0.2745], ["Ge", 0.2472, 0.25, 0.2745], ["Si", 0.0027, 0.5, 0.2745], ["Ge", 0.2472, 0.75, 0.2745], ["Si", 0.5027, 0.0, 0.2745], ["Ge", 0.7472, 0.25, 0.2745], ["Si", 0.5027, 0.5, 0.2745], ["Ge", 0.7472, 0.75, 0.2745], ["Si", 0.1223, 0.375, 0.2288], ["Ge", 0.3778, 0.125, 0.2288], ["Si", 0.1223, 0.875, 0.2288], ["Ge", 0.3778, 0.625, 0.2288], ["Si", 0.6223, 0.375, 0.2288], ["Ge", 0.8778, 0.125, 0.2288], ["Si", 0.6223, 0.875, 0.2288], ["Ge", 0.8778, 0.625, 0.2288], ["Si", 0.0027, 0.25, 0.183], ["Ge", 0.2472, 0.0, 0.183], ["Si", 0.0027, 0.75, 0.183], ["Ge", 0.2472, 0.5, 0.183], ["Si", 0.5027, 0.25, 0.183], ["Ge", 0.7472, 0.0, 0.183], ["Si", 0.5027, 0.75, 0.183], ["Ge", 0.7472, 0.5, 0.183], ["Si", 0.1223, 0.125, 0.1373], ["Ge", 0.3778, 0.375, 0.1373], ["Si", 0.1223, 0.625, 0.1373], ["Ge", 0.3778, 0.875, 0.1373], ["Si", 0.6223, 0.125, 0.1373], ["Ge", 0.8778, 0.375, 0.1373], ["Si", 0.6223, 0.625, 0.1373], ["Ge", 0.8778, 0.875, 0.1373], ["Si", 0.9952, 0.0118, 0.0921], ["Ge", 0.2425, 0.2513, 0.0904], ["Si", 0.0055, 0.4973, 0.089], ["Ge", 0.2475, 0.7463, 0.0911], ["Si", 0.5031, 0.001, 0.0925], ["Ge", 0.7498, 0.2544, 0.0868], ["Si", 0.4972, 0.5052, 0.0896], ["Ge", 0.7497, 0.7464, 0.0927], ["Si", 0.1075, 0.3591, 0.0411], ["Ge", 0.3773, 0.1194, 0.0465], ["Si", 0.107, 0.8723, 0.053], ["Ge", 0.3736, 0.6299, 0.0393], ["Si", 0.6088, 0.3743, 0.0422], ["Ge", 0.8973, 0.1441, 0.0369], ["Si", 0.6249, 0.8747, 0.0493], ["Ge", 0.8744, 0.6249, 0.0434], ["Si", 0.0333, 0.1777, 0.9697], ["Ge", 0.2326, 0.9894, 0.008], ["Si", 0.9765, 0.778, 0.0032], ["Ge", 0.2577, 0.4688, 0.9999], ["Si", 0.4686, 0.2599, 0.9976], ["Ge", 0.7661, 0.9891, 0.0059], ["Si", 0.5218, 0.7515, 0.0006], ["Ge", 0.7137, 0.5276, 0.9994], ["O", 0.0112, 0.871, 0.8838], ["O", 0.837, 0.5062, 0.6594], ["O", 0.2801, 0.6047, 0.6255], ["O", 0.3314, 0.7593, 0.5007], ["O", 0.7668, 0.5345, 0.7831], ["O", 0.6226, 0.7098, 0.744], ["Zr", 0.7564, 0.1384, 0.6486], ["O", 0.5441, 0.7959, 0.6738], ["O", 0.0448, 0.8012, 0.6881], ["O", 0.1757, 0.0957, 0.7616], ["Zr", 0.7029, 0.8748, 0.7098], ["O", 0.6537, 0.6174, 0.6242], ["O", 0.1164, 0.8773, 0.608], ["O", 0.5863, 0.641, 0.4744], ["O", 0.9518, 0.5441, 0.7294], ["O", 0.4455, 0.815, 0.8752], ["O", 0.8608, 0.8222, 0.5897], ["O", 0.2086, 0.6855, 0.8685], ["O", 0.8559, 0.7652, 0.7506], ["Zr", 0.7774, 0.6032, 0.7181], ["O", 0.7869, 0.2723, 0.5088], ["O", 0.6645, 0.9659, 0.7787], ["O", 0.4643, 0.4372, 0.4917], ["O", 0.6542, 0.4639, 0.7022], ["Zr", 0.1513, 0.7953, 0.9123], ["O", 0.7854, 0.2655, 0.9113], ["O", 0.503, 0.8294, 0.9544], ["Zr", 0.9543, 0.2288, 0.8772], ["O", 0.6092, 0.6468, 0.9779], ["Zr", 0.9818, 0.9503, 0.6439], ["O", 0.5171, 0.2796, 0.5728], ["Zr", 0.6078, 0.6102, 0.8016], ["O", 0.4905, 0.4542, 0.6209], ["O", 0.8833, 0.8815, 0.9822], ["Zr", 0.012, 0.143, 0.7292], ["O", 0.9556, 0.0954, 0.9341], ["O", 0.9163, 0.0533, 0.772], ["O", 0.4403, 0.2205, 0.7781], ["O", 0.4203, 0.0798, 0.5996], ["O", 0.1591, 0.1111, 0.98], ["Zr", 0.4891, 0.7704, 0.5279], ["O", 0.7865, 0.0626, 0.8651], ["O", 0.8538, 0.2769, 0.8216], ["O", 0.7676, 0.287, 0.6054], ["O", 0.8863, 0.2335, 0.6828], ["O", 0.6248, 0.0066, 0.6661], ["Zr", 0.8444, 0.6555, 0.6135], ["O", 0.386, 0.0957, 0.6825], ["Zr", 0.203, 0.3865, 0.8958], ["Zr", 0.157, 0.4711, 0.6011], ["Zr", 0.7701, 0.1134, 0.7971], ["O", 0.0681, 0.3691, 0.8508], ["O", 0.6325, 0.7706, 0.8348], ["Zr", 0.353, 0.085, 0.749], ["O", 0.2369, 0.6615, 0.735], ["O", 0.5826, 0.2996, 0.8664], ["Zr", 0.565, 0.3294, 0.7329], ["O", 0.2138, 0.5054, 0.9455], ["Zr", 0.6426, 0.1514, 0.9065], ["O", 0.0331, 0.6226, 0.6168], ["Zr", 0.4972, 0.1234, 0.542], ["Zr", 0.9728, 0.3985, 0.6822], ["Zr", 0.4049, 0.4291, 0.554], ["Zr", 0.2912, 0.483, 0.7112], ["O", 0.7176, 0.0258, 0.9506], ["O", 0.9264, 0.9807, 0.5024], ["O", 0.469, 0.824, 0.5912], ["Zr", 0.4014, 0.9494, 0.9123], ["O", 0.7909, 0.5105, 0.5733], ["Zr", 0.1677, 0.7456, 0.6434], ["O", 0.872, 0.0558, 0.6033], ["Zr", 0.2539, 0.6081, 0.8104], ["Zr", 0.4251, 0.3364, 0.8321], ["Zr", 0.0274, 0.7276, 0.7513], ["O", 0.0123, 0.3222, 0.7456], ["Zr", 0.4233, 0.2479, 0.6371], ["O", 0.3684, 0.3559, 0.9809], ["O", 0.5332, 0.0307, 0.8715], ["O", 0.9828, 0.4528, 0.5107], ["O", 0.0633, 0.2879, 0.9341], ["O", 0.286, 0.4486, 0.7741], ["O", 0.123, 0.1146, 0.4795], ["O", 0.751, 0.4912, 0.9453], ["O", 0.6011, 0.5624, 0.8703], ["O", 0.0513, 0.1087, 0.848], ["O", 0.5321, 0.4445, 0.7868], ["O", 0.1243, 0.6263, 0.476], ["Zr", 0.1605, 0.9877, 0.8232], ["O", 0.315, 0.2573, 0.8757], ["O", 0.147, 0.4377, 0.6744], ["O", 0.236, 0.4762, 0.5438], ["O", 0.7542, 0.7987, 0.9099], ["O", 0.0556, 0.7275, 0.963], ["O", 0.8403, 0.9927, 0.6888], ["O", 0.6034, 0.259, 0.6636], ["O", 0.3455, 0.217, 0.5119], ["O", 0.3209, 0.8305, 0.6711], ["O", 0.5215, 0.1852, 0.9554], ["O", 0.3245, 0.4814, 0.8549], ["Zr", 0.7286, 0.4283, 0.8861], ["O", 0.1151, 0.8419, 0.7901], ["Zr", 0.8007, 0.952, 0.5497], ["O", 0.6098, 0.1263, 0.4729], ["Zr", 0.4778, 0.6493, 0.6271], ["O", 0.7917, 0.7449, 0.672], ["O", 0.0709, 0.5895, 0.7994], ["O", 0.6529, 0.0438, 0.5632], ["O", 0.4737, 0.9607, 0.4997], ["O", 0.6874, 0.2141, 0.7521], ["Zr", 0.8624, 0.9412, 0.9091], ["Zr", 0.8763, 0.364, 0.5563], ["Zr", 0.4556, 0.9473, 0.6466], ["O", 0.4213, 0.7053, 0.7933], ["O", 0.2912, 0.337, 0.6085], ["O", 0.6933, 0.8155, 0.514], ["O", 0.435, 0.589, 0.6933], ["O", 0.274, 0.8945, 0.9617], ["O", 0.4688, 0.6087, 0.5583], ["O", 0.8693, 0.4938, 0.859], ["Zr", 0.6697, 0.4281, 0.632], ["O", 0.4564, 0.9227, 0.7443], ["O", 0.0038, 0.3697, 0.6073], ["Zr", 0.5146, 0.9007, 0.813], ["O", 0.0766, 0.0716, 0.6741], ["Zr", 0.6009, 0.7268, 0.9014], ["Zr", 0.9469, 0.4479, 0.801], ["Zr", 0.4148, 0.7469, 0.7251], ["O", 0.2408, 0.9457, 0.883], ["O", 0.3977, 0.3346, 0.6991], ["O", 0.3462, 0.9951, 0.8096]]}, "definitions": "The barrier for holes is the channel's valence edge less the insulator's, and that for electrons is the insulator's conduction edge less the channel's. By our own rule, the glass's valence edge passes over one filled level for every 20 anions, which in oxides usually puts it 0.2 to 0.7 eV under the highest, and with nitrogen can put it further. Its conduction edge passes over up to as many empty levels that are spread over fewer than ten atoms.", "run_times": ["r²SCAN and HSE06 on the channel's crystal in our DFT code (8 atoms): 40 s on 16 vCPUs (AMD EPYC).", "melt, quench and vibrations of the glass with PET-MAD, 6 runs (99 atoms): 888 to 1,535 s each on 4 vCPUs (AMD EPYC, Intel Xeon).", "r²SCAN relaxation of the glass in our DFT code, 6 runs (99 atoms): 70 to 394 s each on 16 vCPUs (AMD EPYC, Intel Xeon).", "levels of the glass in our DFT code, once with HSE06 and twice with dielectric-dependent PBE0, 6 runs (99 atoms): 195 to 486 s each on 16 vCPUs (AMD EPYC, Intel Xeon).", "melt and quench of the insulator on the channel with PET-MAD, 10 runs (218 atoms): 767 to 2,512 s each on 16 vCPUs (AMD EPYC, Intel Xeon).", "r²SCAN relaxation of the stack in our DFT code, 10 runs (218 atoms): 187 to 926 s each on 16 vCPUs (AMD EPYC, Intel Xeon)."]}